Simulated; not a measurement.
{"formula": "Si2O3Cl2", "space_group": "R-3", "property": "electric field gradients and quadrupole couplings", "method": {"name": "r²SCAN+rVV10", "program": "dft", "known_error": "In our tests on 74 crystals, 83 quadrupole couplings of various elements lay typically 10% from the measured ones, and within 25% four times in five, though small ones can be far off."}, "notes": ["The gradients are for atoms at rest. Vzz is the tensor's principal value of largest size. A coupling is the size of eQVzz/h, for the isotope's tabulated quadrupole moment Q (Stone, IAEA, INDC(NDS)-0833, 2021). A site's number counts its element's sites in the structure's order.", "The remaining notes are on the crystal's structure and ground state.", "In a crystal of molecules, the gap in r²SCAN+rVV10 was typically 35 to 45% narrower than by G₀W₀ in our tests."], "values": {"sites": {"Si1": {"Vzz_1e21_V_per_m2": 0.22, "asymmetry": 0.0}, "Si2": {"Vzz_1e21_V_per_m2": 0.64, "asymmetry": 0.32}, "O1": {"Vzz_1e21_V_per_m2": 9.63, "asymmetry": 0.25, "isotope": "17O", "quadrupole_coupling_size_MHz": 5.96, "highest_NQR_line_MHz": 1.77}, "O2": {"Vzz_1e21_V_per_m2": 9.51, "asymmetry": 0.26, "isotope": "17O", "quadrupole_coupling_size_MHz": 5.89, "highest_NQR_line_MHz": 1.74}, "Cl1": {"Vzz_1e21_V_per_m2": 19.8, "asymmetry": 0.0, "Vzz_axis": "along c (towards a neighbouring Si)", "isotope": "35Cl", "quadrupole_coupling_size_MHz": 39.2, "highest_NQR_line_MHz": 19.6}, "Cl2": {"Vzz_1e21_V_per_m2": 19.5, "asymmetry": 0.02, "Vzz_axis": "towards a neighbouring Si", "isotope": "35Cl", "quadrupole_coupling_size_MHz": 38.5, "highest_NQR_line_MHz": 19.3}}}, "structure": {"cell": {"a": 12.051, "c": 12.856}, "sites": [["Si", "6c", 0, 0, 0.2093], ["Si", "18f", 0.0077, 0.2135, 0.0694], ["O", "18f", 0.0049, 0.1287, 0.1674], ["O", "18f", 0.0807, 0.5458, 0.6646], ["Cl", "6c", 0, 0, 0.3653], ["Cl", "18f", 0.0256, 0.3164, 0.4533]], "relaxed_in": "r²SCAN+rVV10", "starting_structure": "a measured one from the Crystallography Open Database"}, "ground_state": {"method": "r²SCAN+rVV10", "program": "dft", "energy_above_hull_meV_per_atom": 34, "magnetic_order": "none"}, "notes_on_the_results": {"notes": ["By Löwdin's projections, Cl1's p orbital along the axis of Vzz holds 1.56 electrons, and the two across it 1.90 each on average; Cl2's p orbital along the axis of Vzz holds 1.56 electrons, and the two across it 1.90 each on average. These counts move charge from anions to cations, so they compare only between sites with like neighbours, and to about 0.03 electron. In our tests such counts followed large changes of a gradient, but not always those of about 10%.", "The remaining notes are on the crystal's structure and ground state.", "Its volume ends 5% smaller than in the measured structure from which it began. The calculation leaves out thermal and zero-point expansion."]}, "run_times": {"this_property": ["r²SCAN+rVV10 single point with electric field gradients (28 atoms, 81 k-points): 10 s on 16 vCPUs (AMD EPYC).", "r²SCAN+rVV10 single point (28 atoms, 81 k-points): 15 s on 16 vCPUs (AMD EPYC).", "Together these used 6.7 vCPU-minutes."]}}